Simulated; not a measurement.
{"formula": "MgAl2GeN4", "space_group": "I-42m", "property": "electronic permittivity and Born charges", "method": {"name": "HSE06 perturbation theory, with the ions held, on the structure from r²SCAN", "program": "dft", "known_error": "In our tests of HSE06 on 19 crystals without moments, the electronic permittivity was typically 2% from the measured one, and at worst 35% too low."}, "notes": ["The indices and the reflectance, at normal incidence, hold well below the gap and above the vibrations, and the polarisability is by Clausius and Mossotti's relation. A single permittivity is a mean over directions, and the single index and the reflectance follow from the mean electronic permittivity. The principal indices are listed lowest first, and the birefringence is their spread.", "Tensors have x along a and y in the plane of a and b, and a Born tensor is that of the atom at its site's listed position, with a row for each direction of the field.", "The structure's stability wasn't tested in HSE06.", "The remaining notes are on the crystal's structure and ground state.", "The gap in r²SCAN is typically 20 to 30% too narrow, by our tests."], "structure": {"cell": {"a": 4.501, "c": 8.716}, "sites": [["Mg", "2a", 0, 0, 0], ["Al", "4d", 0, 0.5, 0.25], ["Ge", "2b", 0, 0, 0.5], ["N", "8i", 0.2318, 0.2318, 0.3687]], "relaxed_in": "r²SCAN", "starting_structure": "a calculated one from the Alexandria database"}, "values": {"electronic_permittivity": 4.38, "refractive_index": 2.09, "principal_refractive_indices": [2.077, 2.077, 2.122], "birefringence": 0.044, "reflectance_below_the_gap": 0.125, "electronic_polarisability_Å3_per_formula_unit": 11.2, "electronic_permittivity_tensor": [[4.32, 0, 0], [0, 4.32, 0], [0, 0, 4.5]], "born_charges_e": [{"site": "Mg", "mean": 1.91, "tensor": [[1.95, 0, 0], [0, 1.95, 0], [0, 0, 1.83]]}, {"site": "Al", "mean": 2.59, "tensor": [[2.61, 0.32, 0], [-0.32, 2.61, 0], [0, 0, 2.54]]}, {"site": "Ge", "mean": 3.03, "tensor": [[2.84, 0, 0], [0, 2.84, 0], [0, 0, 3.4]]}, {"site": "N", "mean": -2.53, "tensor": [[-2.5, 0.07, 0.28], [0.07, -2.5, 0.28], [0.22, 0.22, -2.58]]}]}, "ground_state": {"method": "r²SCAN", "program": "dft", "energy_above_hull_meV_per_atom": 38, "magnetic_order": "none"}, "notes_on_the_results": {"notes": ["The field's first k-mesh was too coarse, so HSE06's response is from a finer one."]}, "run_times": {"this_property": ["HSE06 single point (8 atoms, 32 k-points): 9 s on 16 vCPUs (AMD EPYC).", "HSE06 DFPT permittivity and Born charges with their ground state, 2 runs (8 atoms): 93 s (32 k-points) and 4.7 min (5×5×5 k-mesh, 6×6×6 k-mesh for the field's response in a reduced basis, 10×10×10 k-mesh for the sum of the electric susceptibility, 3×3×3 k-mesh for the exact exchange in that response) on 16 vCPUs (AMD EPYC).", "Together these used 1.7 vCPU-hours."]}}